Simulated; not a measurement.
{"formula": "Ag2Zn3Al", "space_group": "C2/c", "property": "optical response and colour of a metal", "method": {"name": "r²SCAN", "program": "dft", "known_error": "In our tests on 21 metals, its reflectance near 633 nm missed the measured one by 4 percentage points in the median, but by 19 to 28 in copper, TiN and AuAl₂, and in an earlier test by 38 in VN."}, "notes": ["The spectrum is that of independent particles, without local fields or spin–orbit coupling. The free electrons' damping isn't calculated, but taken as 0.1 eV. The transitions between bands are smeared by 0.1 eV, and their lifetimes, which would smooth peaks and dips, are left out.", "A reflectance is a flat surface's at normal incidence, and the colour is that of its mirror reflection in daylight. They and ε are means over polarisations. The film is free-standing and has that mean ε, and the sunlight is AM1.5G. The sphere is far smaller than the wavelength, and a value for a range is a mean over photon energy.", "r²SCAN puts the filled d bands of Ag too high, so any transitions from them begin too low, in a true metal by some tenths of an eV.", "The lowest plasmon is taken as the first energy at which ε₁ rises through zero with an ε₂ under 2, or under 5 if that zero is sharp. The strongest peak of energy loss can lie far higher. Over 8 eV ε₁ often grazes zero, so the plasmon can be many eV wide, and another zero could have counted. Its energy hasn't been tested against measurement."], "values": {"unscreened_plasma_energy_of_free_electrons_eV": 7.3, "least_unscreened_plasma_energy_over_polarisations_eV": 6.84, "polarisation_of_plasmon_and_onset": "in the direction in which the crystal conducts best", "lowest_plasmon_eV": 11.26, "interband_onset_eV": null, "reflectance_percent": {"450 nm": 77, "550 nm": 81, "633 nm": 82, "650 nm": 82}, "permittivity_at_633_nm": {"ε1": -27, "ε2": 19}, "interband_ε2": {"0.5 eV": 109, "0.75 eV": 68, "1 eV": 55, "1.25 eV": 46, "1.5 eV": 35, "2 eV": 18, "3 eV": 8.3, "5 eV": 2.7}, "plasmonic_quality_−ε1/ε2_at_633_nm": 1.4, "colour_CIELAB": {"L*": 92, "a*": 0, "b*": 2, "C*": 2}, "sunlight_absorbed_by_an_opaque_piece_percent": 19, "daylight_through_a_10_nm_film_percent": 19, "width_of_hyperbolic_range_eV": 0.0, "absorption_of_a_small_sphere_in_water_um2_per_um3": {"400 to 700 nm": 9.3, "700 to 1350 nm": 2.0}, "mean_interband_ε2_from_800_to_2500_nm": 58}, "structure": {"cell": {"a": 13.393, "b": 5.528, "c": 4.999, "beta": 90}, "sites": [["Ag", "8f", 0.1639, 0.127, 0.4033], ["Zn", "4e", 0, 0.3849, 0.25], ["Zn", "8f", 0.1656, 0.3777, 0.9143], ["Al", "4e", 0, 0.87, 0.25]], "relaxed_in": "r²SCAN", "starting_structure": "a calculated one from the Alexandria database"}, "ground_state": {"method": "r²SCAN", "program": "dft", "energy_above_hull_meV_per_atom": 47, "magnetic_order": "none"}, "notes_on_the_results": {"notes": ["The free electrons' plasma energy is 7.30 eV (8.0 at 40° from c, 7.1 along b and 6.8 at 40° from a). The plasmon is given for light polarised in the direction in which the crystal conducts best. With the transitions between bands, the lowest plasmon lies at 11.26 eV, where that polarisation's ε₁ rises through zero and ε₂, with the free electrons' part, is 1.2.", "For light polarised in the direction in which the crystal conducts best, the ε₂ of the transitions between bands is already over 1 at 0.3 eV, the lowest energy that is looked at, so no onset is given. A clear window, in which it stays under 1 just above the plasmon, is looked for only where the plasmon lies under 5 eV.", "At 633 nm, by axis, ε is −32 + 14i at 9° from c, −32 + 16i along b and −18 + 27i nearly perpendicular to the bc plane. Depending on the polarisation, the reflectance runs from 72 to 88%, a contrast of 16 points.", "The absorption of a small sphere of it in water has no strong, clear peak between 0.5 and 5 eV, but rises to 183 μm² per μm³ by 5 eV. The sphere's plasmon needs ε₁ near −3.5 and a small ε₂."]}, "run_times": {"this_property": ["r²SCAN single point with independent-particle optics (12 atoms, 336 k-points, 168-point k-mesh for the optics, 136 bands, k·p interpolation between the k-points): 53 s on 16 vCPUs (AMD EPYC)."]}}